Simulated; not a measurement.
{"series": "Crystals in I4/mcm with 2+8 Nb and 2+4 X in the primitive cell: Hall coefficients", "what_changes": "the element X, and at times its site or the structure's type", "about": "These values are gathered from the members' own records, and the series may have further members that aren't given here. A pair of members is compared in the methods that have both. The methods disagree on it if two put it in opposite orders, each by more than any stated margin, and it's otherwise too close to tell if one is within that margin. Signs are counted likewise. A percentage is null where the mean size is within the margin. Agreement between methods doesn't show that they're right.", "quantities": [{"quantity": "the mean weak-field Hall coefficient at 295 K, for equal mean free paths, in 1e-10 m³/C", "methods_and_checks": ["Plane-wave PAW DFT, on perfect crystals at zero pressure, some of which may really be disordered, or stable only at another pressure or temperature. The main method is r²SCAN. Every method takes the main one's 0 K lattice. The transport is semiclassical, and the scattering isn't calculated: all states are assumed to have equal paths. The mean is a third of the Hall tensor's trace, and is negative for electrons. Our Hall coefficients missed their lab check, which was fixed beforehand for equal paths. In 15 nonmagnetic compounds at room temperature, two of them silicides and none an aluminide, the main method's differed from the measured ones by a median 59%, with one sign wrong, and 5 of 14 elements' signs were wrong too. For equal times the compounds' differed by 57%, with no sign wrong. With the phonons' own scattering they differed by 39%, with no sign wrong, in the 14 that gave a value. Most of the measurements are of films or were read off figures, and three doubtful ones were left out. Other studies of three of our worst misses, which we looked for only afterwards, differ from those used by up to tenfold and lie nearer to ours, so these figures may overstate our errors up to twofold."], "members": [{"member": "Nb5Si3 (I4/mcm)", "note": "In HSE06 the program warned of a possible lower state, with a gap or unpaired spins, though true metals can get that warning too. None was searched for.", "r²SCAN": -5.02, "PBEsol": -4.69, "LAK": -5.17, "HSE06": -5.2, "r²SCAN with spin–orbit coupling": -4.99}, {"member": "Nb5Ga3 (I4/mcm)", "note": "In HSE06 the program warned of a possible lower state, with a gap or unpaired spins, though true metals can get that warning too. None was searched for. For a field along at least one axis, the Hall coefficient's sign depends on the scattering. At 0 K, finer settings move r²SCAN's Hall tensor for equal paths by over 5% of its largest component. In r²SCAN its bands' parts of the mean Hall coefficient for equal paths nearly cancel, so unequal scattering could change even its sign. In r²SCAN its ρλ differs 2.3-fold between directions, so a polycrystal's Hall coefficient can lie far from this mean. In r²SCAN, PBEsol and r²SCAN with spin–orbit coupling the Hall tensor's terms change sharply with energy, which our row of energies may not resolve, so at 295 K it may be 10% off or more.", "r²SCAN": 0.767, "PBEsol": -0.578, "LAK": 1.8, "HSE06": 1.96, "r²SCAN with spin–orbit coupling": 0.767}, {"member": "Nb5Ge3 (I4/mcm)", "note": "In HSE06 the program warned of a possible lower state, with a gap or unpaired spins, though true metals can get that warning too. None was searched for. In r²SCAN its bands' parts of the mean Hall coefficient for equal paths nearly cancel, so unequal scattering could change even its sign. In HSE06 the Hall tensor's terms change sharply with energy, which our row of energies may not resolve, so at 295 K it may be 10% off or more.", "r²SCAN": -3.85, "PBEsol": -4.61, "LAK": -3.18, "HSE06": -1.36, "r²SCAN with spin–orbit coupling": -3.65}], "agreement": {"margin": 0.05, "all methods": {"on_each_member's_sign": {"agree": 2, "disagree": 1}, "on_each_pair's_order": {"agree": 3, "disagree": 0}}, "PBEsol against r²SCAN": {"on_each_member's_sign": {"agree": 2, "disagree": 1}, "on_each_pair's_order": {"agree": 3, "disagree": 0}, "mean_difference": -0.592, "mean_absolute_difference_as_percent_of_the_mean_size": 25.3, "mean_absolute_difference_in_changes_between_members_as_percent_of_their_mean_size": 28.9}, "LAK against r²SCAN": {"on_each_member's_sign": {"agree": 3, "disagree": 0}, "on_each_pair's_order": {"agree": 3, "disagree": 0}, "mean_difference": 0.518, "mean_absolute_difference_as_percent_of_the_mean_size": 19.2, "mean_absolute_difference_in_changes_between_members_as_percent_of_their_mean_size": 20.4}, "HSE06 against r²SCAN": {"on_each_member's_sign": {"agree": 3, "disagree": 0}, "on_each_pair's_order": {"agree": 3, "disagree": 0}, "mean_difference": 1.17, "mean_absolute_difference_as_percent_of_the_mean_size": 40.1, "mean_absolute_difference_in_changes_between_members_as_percent_of_their_mean_size": 46.1}, "r²SCAN with spin–orbit coupling against r²SCAN": {"on_each_member's_sign": {"agree": 3, "disagree": 0}, "on_each_pair's_order": {"agree": 3, "disagree": 0}, "mean_difference": 0.0767, "mean_absolute_difference_as_percent_of_the_mean_size": 2.4, "mean_absolute_difference_in_changes_between_members_as_percent_of_their_mean_size": 3.5}}}, {"quantity": "the mean weak-field Hall coefficient at 295 K, for equal relaxation times, in 1e-10 m³/C", "methods_and_checks": ["Plane-wave PAW DFT, on perfect crystals at zero pressure, some of which may really be disordered, or stable only at another pressure or temperature. The main method is r²SCAN. Every method takes the main one's 0 K lattice. The transport is semiclassical, and the scattering isn't calculated: all states are assumed to have equal times. The mean is a third of the Hall tensor's trace, and is negative for electrons. Our Hall coefficients missed their lab check, which was fixed beforehand for equal paths. In 15 nonmagnetic compounds at room temperature, two of them silicides and none an aluminide, the main method's differed from the measured ones by a median 59%, with one sign wrong, and 5 of 14 elements' signs were wrong too. For equal times the compounds' differed by 57%, with no sign wrong. With the phonons' own scattering they differed by 39%, with no sign wrong, in the 14 that gave a value. Most of the measurements are of films or were read off figures, and three doubtful ones were left out. Other studies of three of our worst misses, which we looked for only afterwards, differ from those used by up to tenfold and lie nearer to ours, so these figures may overstate our errors up to twofold."], "members": [{"member": "Nb5Si3 (I4/mcm)", "note": "In HSE06 the program warned of a possible lower state, with a gap or unpaired spins, though true metals can get that warning too. None was searched for.", "r²SCAN": -6.26, "PBEsol": -6.08, "LAK": -6.14, "HSE06": -6.26, "r²SCAN with spin–orbit coupling": -6.32}, {"member": "Nb5Ga3 (I4/mcm)", "note": "In HSE06 the program warned of a possible lower state, with a gap or unpaired spins, though true metals can get that warning too. None was searched for. For a field along at least one axis, the Hall coefficient's sign depends on the scattering. At 0 K, finer settings move r²SCAN's Hall tensor for equal paths by over 5% of its largest component. In r²SCAN its bands' parts of the mean Hall coefficient for equal paths nearly cancel, so unequal scattering could change even its sign. In r²SCAN its ρλ differs 2.3-fold between directions, so a polycrystal's Hall coefficient can lie far from this mean. In r²SCAN, PBEsol and r²SCAN with spin–orbit coupling the Hall tensor's terms change sharply with energy, which our row of energies may not resolve, so at 295 K it may be 10% off or more.", "r²SCAN": 2.46, "PBEsol": 1.68, "LAK": 3.18, "HSE06": 3.09, "r²SCAN with spin–orbit coupling": 2.63}, {"member": "Nb5Ge3 (I4/mcm)", "note": "In HSE06 the program warned of a possible lower state, with a gap or unpaired spins, though true metals can get that warning too. None was searched for. In r²SCAN its bands' parts of the mean Hall coefficient for equal paths nearly cancel, so unequal scattering could change even its sign. In HSE06 the Hall tensor's terms change sharply with energy, which our row of energies may not resolve, so at 295 K it may be 10% off or more.", "r²SCAN": -9.19, "PBEsol": -9.32, "LAK": -9.47, "HSE06": -8.81, "r²SCAN with spin–orbit coupling": -10.3}], "agreement": {"margin": 0.05, "all methods": {"on_each_member's_sign": {"agree": 3, "disagree": 0}, "on_each_pair's_order": {"agree": 3, "disagree": 0}}, "PBEsol against r²SCAN": {"on_each_member's_sign": {"agree": 3, "disagree": 0}, "on_each_pair's_order": {"agree": 3, "disagree": 0}, "mean_difference": -0.243, "mean_absolute_difference_as_percent_of_the_mean_size": 6.1, "mean_absolute_difference_in_changes_between_members_as_percent_of_their_mean_size": 8.2}, "LAK against r²SCAN": {"on_each_member's_sign": {"agree": 3, "disagree": 0}, "on_each_pair's_order": {"agree": 3, "disagree": 0}, "mean_difference": 0.187, "mean_absolute_difference_as_percent_of_the_mean_size": 6.3, "mean_absolute_difference_in_changes_between_members_as_percent_of_their_mean_size": 8.6}, "HSE06 against r²SCAN": {"on_each_member's_sign": {"agree": 3, "disagree": 0}, "on_each_pair's_order": {"agree": 3, "disagree": 0}, "mean_difference": 0.337, "mean_absolute_difference_as_percent_of_the_mean_size": 5.6, "mean_absolute_difference_in_changes_between_members_as_percent_of_their_mean_size": 5.4}, "r²SCAN with spin–orbit coupling against r²SCAN": {"on_each_member's_sign": {"agree": 3, "disagree": 0}, "on_each_pair's_order": {"agree": 3, "disagree": 0}, "mean_difference": -0.333, "mean_absolute_difference_as_percent_of_the_mean_size": 7.5, "mean_absolute_difference_in_changes_between_members_as_percent_of_their_mean_size": 11.0}}}, {"quantity": "the transverse magnetoresistance at 295 K, in 10 T and for a path of 10 nm, in %", "methods_and_checks": ["Plane-wave PAW DFT, on perfect crystals at zero pressure, some of which may really be disordered, or stable only at another pressure or temperature. The main method is r²SCAN. Every method takes the main one's 0 K lattice. The transport is semiclassical, and the scattering isn't calculated: all states are assumed to have equal paths. It's a mean over three axes at right angles, and has no lab check."], "members": [{"member": "Nb5Si3 (I4/mcm)", "note": "In HSE06 the program warned of a possible lower state, with a gap or unpaired spins, though true metals can get that warning too. None was searched for.", "r²SCAN": 3.6, "PBEsol": 3.8, "LAK": 3.6, "HSE06": 3.4, "r²SCAN with spin–orbit coupling": 3.3}, {"member": "Nb5Ga3 (I4/mcm)", "note": "In HSE06 the program warned of a possible lower state, with a gap or unpaired spins, though true metals can get that warning too. None was searched for.", "r²SCAN": 3.7, "PBEsol": 4.0, "LAK": 3.5, "HSE06": 3.5, "r²SCAN with spin–orbit coupling": 3.3}, {"member": "Nb5Ge3 (I4/mcm)", "note": "In HSE06 the program warned of a possible lower state, with a gap or unpaired spins, though true metals can get that warning too. None was searched for.", "r²SCAN": 4.4, "PBEsol": 4.2, "LAK": 4.6, "HSE06": 4.5, "r²SCAN with spin–orbit coupling": 3.6}], "agreement": {"margin": 0.01, "all methods": {"on_each_member's_sign": {"agree": 3, "disagree": 0}, "on_each_pair's_order": {"agree": 2, "disagree": 1}}, "PBEsol against r²SCAN": {"on_each_member's_sign": {"agree": 3, "disagree": 0}, "on_each_pair's_order": {"agree": 3, "disagree": 0}, "mean_difference": 0.1, "mean_absolute_difference_as_percent_of_the_mean_size": 6.0, "mean_absolute_difference_in_changes_between_members_as_percent_of_their_mean_size": 62.5}, "LAK against r²SCAN": {"on_each_member's_sign": {"agree": 3, "disagree": 0}, "on_each_pair's_order": {"agree": 2, "disagree": 1}, "mean_difference": 0.0, "mean_absolute_difference_as_percent_of_the_mean_size": 3.4, "mean_absolute_difference_in_changes_between_members_as_percent_of_their_mean_size": 50.0}, "HSE06 against r²SCAN": {"on_each_member's_sign": {"agree": 3, "disagree": 0}, "on_each_pair's_order": {"agree": 3, "disagree": 0}, "mean_difference": -0.1, "mean_absolute_difference_as_percent_of_the_mean_size": 4.3, "mean_absolute_difference_in_changes_between_members_as_percent_of_their_mean_size": 37.5}, "r²SCAN with spin–orbit coupling against r²SCAN": {"on_each_member's_sign": {"agree": 3, "disagree": 0}, "on_each_pair's_order": {"agree": 2, "disagree": 0, "too_close_to_tell": 1}, "mean_difference": -0.5, "mean_absolute_difference_as_percent_of_the_mean_size": 12.8, "mean_absolute_difference_in_changes_between_members_as_percent_of_their_mean_size": 62.5}}}]}